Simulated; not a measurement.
{"formula": "Y2Au", "space_group": "Cmc2_1", "property": "electric field gradients and quadrupole couplings", "method": {"name": "r²SCAN", "program": "dft", "known_error": "These runs use the DFT code's usual PAW data, as the ground state did."}, "notes": ["The gradients are for atoms at rest. Vzz is the tensor's principal value of largest size. A coupling is the size of eQVzz/h, for the isotope's tabulated quadrupole moment Q (Stone, IAEA, INDC(NDS)-0833, 2021). A site's number counts its element's sites in the structure's order.", "Spin–orbit coupling is left out, which can move the gradients at and beside Au. In our tests it moved some heavy elements' by next to nothing, and Bi's in Bi₂Se₃ by over half.", "The gradients are those of the magnetic state, whose order, uneven filling of the orbitals or slight distortion can give a site a gradient or an asymmetry that the structure's symmetry forbids. Where it makes a site's atoms differ, the largest is given. An NQR line leaves out the hyperfine field of that order, which would split it."], "caution": "Some of these results are doubtful; see the notes after them.", "structure": {"cell": {"a": 3.758, "b": 12.839, "c": 6.871}, "sites": [["Y", "4a", 0, 0.0217, 0], ["Y", "4a", 0, 0.2917, 0.1879], ["Au", "4a", 0, 0.3807, 0.7728]], "relaxed_in": "r²SCAN", "starting_structure": "a calculated one from the Alexandria database"}, "values": {"sites": {"Y1": {"Vzz_1e21_V_per_m2": 7.29, "asymmetry": 0.29}, "Y2": {"Vzz_1e21_V_per_m2": -3.67, "asymmetry": 0.85}, "Au": {"Vzz_1e21_V_per_m2": 19.7, "asymmetry": 0.68, "Vzz_axis": "along a", "isotope": "197Au", "quadrupole_coupling_size_MHz": 260, "highest_NQR_line_MHz": 140}}}, "ground_state": {"method": "r²SCAN", "program": "dft", "energy_above_hull_meV_per_atom": 67, "magnetic_order": "antiferromagnetic"}, "notes_on_the_results": {"notes": ["The gradient at Au is less sure than the known error says. Those of linear gold(I) were 11 to 38% too small, and those of square-planar gold(III) up to 1.9 mm/s off, most of all where the measured one is near zero.", "At Y1 and Y2, a coarser mesh of k-points may change the gradient by up to a quarter, or by 0.04 × 10²¹ V/m² where it is small.", "Where the asymmetry is near 1, Vzz's sign and axis say little.", "The remaining notes are on the crystal's structure and ground state.", "The crystal lies 67 meV per atom above another structure of this formula, a measured one (COD 2018284) in space group Pnma.", "DFT often gives a metal weak moments that the real one lacks, so this one's may not be real."]}, "run_times": {"this_property": ["r²SCAN single point with electric field gradients (6 atoms, 2,700 k-points, spin-polarised): 6.3 min on 16 vCPUs (Intel Xeon).", "r²SCAN single point with electric field gradients on a coarser k-mesh as a check (6 atoms, 1,280 k-points, spin-polarised): 3.6 min on 16 vCPUs (Intel Xeon).", "Together these used 2.6 vCPU-hours."]}}